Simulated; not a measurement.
{"material": "amorphous SiO₂/largely crystalline HfO₂ with an oxide layer of 50% Li and 50% Ta", "family": "dipole layers between amorphous silica and largely crystalline hafnia", "design": {"dopant": "Li", "codopant": "Ta", "share": 50}, "added_cations_1e14_per_cm2": {"Li": 3.63, "Ta": 3.63}, "method": "Learned potentials made this structure. NEP89 quenched the two films, and PET-MAD relaxed them, and then, with every mass set to 25 u, melted the middle of the stack at 5000 K, held it at 3200 K for 4.5 ps, cooled it to 1400 K in 9 ps and then to 100 K, and relaxed it. r²SCAN at 500 eV (PAW, Γ point, dipole correction) then relaxed it for up to 12 steps, towards 0.12 eV/Å. Atoms tagged 0 stayed where the potentials put them, and those tagged 2 moved as one body. The undoped stacks' and crystalline oxides' values were calculated beforehand in the DFT code, with the same PAW files. A threshold shift is the vacuum step of a blank, which is the same stack with a layer of HfO₂, less this stack's.", "check_against_measurements": "This method missed its check: for six elements, differences between mean shifts were 0.32 V off, where 0.25 was allowed and predicting no change gives 0.44. That supports a large change's direction, and not its size. The other quantities are unchecked. No measured shift was compared for Li.", "limits": "There is no silicon channel, gate metal or fixed charge, and the layer was put at the interface by hand. The potentials have no explicit long-range electrostatics. PET-MAD's energies favour large dipoles more than r²SCAN's do, so it probably exaggerates differences between layers. The slab's free faces can set its gap. The melt's height is fixed by an assumed volume for each oxide, which the added thickness mostly repeats.", "note": "This is one small glass. Its step scatters from glass to glass by 0.6 to 1.2 V, depending on the layer, so only the mean of many is a prediction. A state's shares are as the DFT code divides it among the atoms, and another division would give other shares.", "zero_of_the_shifts": "The blank only adds HfO₂ to HfO₂, which should shift nothing, yet its vacuum step lies 0.26 ± 0.05 V from that of the stack with no layer, for an unknown cause. So the zero of these shifts is unsure by about that much, and those from the blank were mostly more negative than the measured ones.", "threshold_shift_of_all_cells_V": {"mean": -0.584, "standard_error": 0.069, "cells": 128, "mean_from_the_stack_with_no_layer": -0.319}, "r2SCAN": {"vacuum_step_hafnia_less_silica_eV": -0.057, "slab_gap_eV": 4.034, "highest_filled_state_shares": {"Si": 0.0, "O": 0.96, "Hf": 0.04, "Ta": 0.0, "Li": 0.0}, "lowest_empty_state_shares": {"Si": 0.01, "O": 0.36, "Hf": 0.07, "Ta": 0.57, "Li": 0.0}, "threshold_shift_V": -1.469, "largest_force_left_eV_per_angstrom": 0.103, "dopants": {"Li": {"effective_coordination_number": 3.0, "oxygen_bond_angstrom": 1.976, "share_of_its_oxygens_on_Si": 0.38, "share_of_its_oxygens_on_Hf": 0.46}, "Ta": {"effective_coordination_number": 4.62, "oxygen_bond_angstrom": 1.915, "share_of_its_oxygens_on_Si": 0.17, "share_of_its_oxygens_on_Hf": 0.72}}, "Si_O_Si_bridges": 41, "oxygens_on_one_Si": 14, "O_O_bonds": 0}, "structure_from_the_learned_potentials": {"cell_angstrom": [10.5, 10.5, 29.0], "elements": "Si Si O O Si O Si O Si Si O O O O O O Si O O Si O O Si O O O O O Si O O O O Si O O Si Si O O Si O Si Si O O Si Si O O O O O O Si O O O O O O O Si O O Si O Si Si O O Si O O O Hf Hf O Hf Hf O Hf Hf O O O O O O Hf O O O O O O O O O Hf Hf O O O Hf Hf O O O Hf O O O O Hf O Hf O O Hf Hf O Hf Hf Hf Hf O O O O O Hf O Hf O O O O O Hf O O O Hf O Ta Ta Ta O Ta Li Li O O O Li O O O O O O Li O", "tags": "10101111000111100010000110110000000110011110001110101001110001100001000111221222111212212211122122212112111212222121112212112121112222112121112211111111111111111111", "positions_angstrom": [[0.62, 3.623, 12.031], [3.743, 7.962, 6.346], [7.878, 0.515, 14.634], [6.683, 7.696, 8.24], [9.252, 6.12, 11.993], [1.206, 7.801, 9.686], [6.135, 8.412, 11.416], [2.665, 5.586, 9.331], [7.82, 4.75, 7.398], [2.595, 2.684, 7.675], [5.491, 1.182, 6.512], [9.51, 6.548, 10.402], [3.109, 0.906, 13.002], [4.988, 8.406, 12.509], [5.987, 9.673, 10.387], [7.615, 5.301, 8.917], [2.109, 6.927, 8.655], [10.08, 1.79, 8.511], [6.184, 6.98, 10.593], [6.416, 6.373, 9.125], [4.412, 10.348, 8.474], [3.906, 3.559, 7.994], [4.159, 0.345, 6.938], [7.585, 8.606, 12.135], [9.6, 8.58, 15.818], [9.396, 4.462, 7.235], [3.842, 5.919, 12.971], [4.481, 1.327, 10.818], [6.806, 7.455, 6.629], [1.114, 6.364, 7.523], [6.284, 1.548, 9.008], [2.072, 2.208, 9.111], [2.573, 7.153, 5.493], [4.028, 4.717, 9.115], [5.128, 5.672, 8.462], [0.133, 3.251, 10.482], [10.084, 7.986, 9.745], [6.64, 1.864, 7.443], [7.368, 5.939, 6.373], [2.1, 4.23, 11.936], [8.781, 9.673, 11.896], [7.722, 5.72, 12.423], [7.34, 1.196, 13.289], [9.496, 8.738, 6.701], [3.752, 9.564, 6.045], [1.523, 3.654, 7.002], [4.415, 1.603, 12.428], [0.638, 1.852, 9.766], [4.412, 4.394, 10.652], [0.493, 5.216, 5.306], [9.594, 6.329, 17.273], [6.892, 3.44, 7.166], [0.529, 2.395, 13.044], [9.544, 8.254, 8.262], [1.056, 6.641, 5.931], [10.002, 4.737, 12.323], [9.48, 9.248, 10.501], [0.82, 0.726, 10.87], [3.296, 7.754, 7.91], [2.926, 1.389, 6.784], [8.011, 1.134, 7.045], [8.121, 0.66, 11.957], [3.68, 4.569, 12.137], [10.473, 7.84, 5.748], [5.292, 7.533, 6.013], [9.605, 1.288, 7.017], [10.063, 10.273, 6.636], [5.287, 0.458, 9.717], [0.107, 3.94, 6.298], [7.954, 8.522, 6.158], [10.096, 2.412, 5.909], [8.654, 7.55, 16.673], [0.814, 2.093, 19.95], [5.98, 4.83, 14.927], [1.905, 4.054, 21.878], [8.624, 0.553, 23.259], [8.76, 4.378, 17.111], [4.623, 7.558, 21.684], [3.378, 0.555, 23.269], [6.038, 2.304, 22.159], [5.801, 5.748, 20.082], [1.194, 0.52, 12.908], [1.149, 9.675, 16.681], [9.875, 4.057, 21.673], [0.23, 9.279, 19.898], [9.874, 0.556, 21.677], [4.674, 2.308, 23.635], [5.535, 7.397, 17.867], [4.623, 0.559, 21.681], [0.791, 5.805, 22.159], [8.199, 0.962, 18.942], [0.852, 10.379, 14.847], [2.072, 8.666, 13.012], [9.872, 7.556, 21.674], [1.904, 7.557, 21.879], [6.322, 9.216, 20.052], [9.922, 2.308, 23.633], [7.482, 9.306, 23.683], [7.481, 5.801, 23.688], [3.7, 7.908, 13.91], [6.038, 9.305, 22.161], [4.524, 0.758, 18.473], [1.644, 4.859, 17.421], [2.231, 2.305, 23.694], [8.317, 0.645, 16.582], [10.141, 7.354, 19.302], [2.108, 8.284, 15.515], [2.232, 9.306, 23.694], [2.678, 0.222, 17.098], [3.376, 7.555, 23.271], [7.153, 0.555, 21.868], [4.624, 4.062, 21.684], [1.903, 0.555, 21.881], [1.192, 7.753, 17.768], [0.791, 2.305, 22.163], [4.657, 1.785, 15.651], [6.828, 7.37, 19.403], [6.039, 2.464, 20.003], [9.923, 9.301, 23.634], [8.627, 7.551, 23.26], [1.2, 4.063, 19.205], [7.48, 2.302, 23.682], [10.024, 0.627, 19.53], [6.253, 0.553, 19.282], [0.79, 9.304, 22.162], [0.433, 8.255, 14.134], [7.154, 4.055, 21.869], [7.029, 5.014, 17.698], [8.501, 6.346, 19.806], [9.99, 9.738, 12.948], [7.15, 7.553, 21.875], [3.376, 4.055, 23.27], [9.922, 5.802, 23.63], [8.626, 4.052, 23.258], [3.076, 3.344, 19.382], [0.833, 5.862, 20.007], [4.673, 5.806, 23.645], [8.264, 2.525, 16.536], [2.23, 5.806, 23.69], [4.901, 4.029, 19.458], [8.364, 8.309, 18.132], [9.762, 3.807, 18.686], [4.675, 9.308, 23.64], [6.036, 5.803, 22.166], [9.819, 7.239, 12.91], [5.606, 5.986, 16.652], [4.557, 0.234, 16.499], [7.526, 4.569, 13.925], [10.207, 0.351, 17.502], [1.914, 6.458, 16.431], [9.742, 4.723, 9.482], [4.62, 3.409, 14.846], [4.595, 4.709, 17.585], [3.799, 6.452, 15.761], [4.36, 3.22, 12.872], [8.654, 4.474, 20.23], [6.49, 0.051, 17.199], [0.873, 6.244, 14.967], [4.5, 9.319, 15.226], [5.76, 0.984, 13.068], [7.536, 2.828, 13.306], [7.33, 6.994, 15.93], [2.929, 1.424, 19.042], [8.909, 4.728, 15.056]]}, "structure_after_r2SCAN": {"cell_angstrom": [10.5, 10.5, 29.0], "elements": "Si Si O O Si O Si O Si Si O O O O O O Si O O Si O O Si O O O O O Si O O O O Si O O Si Si O O Si O Si Si O O Si Si O O O O O O Si O O O O O O O Si O O Si O Si Si O O Si O O O Hf Hf O Hf Hf O Hf Hf O O O O O O Hf O O O O O O O O O Hf Hf O O O Hf Hf O O O Hf O O O O Hf O Hf O O Hf Hf O Hf Hf Hf Hf O O O O O Hf O Hf O O O O O Hf O O O Hf O Ta Ta Ta O Ta Li Li O O O Li O O O O O O Li O", "tags": "10101111000111100010000110110000000110011110001110101001110001100001000111221222111212212211122122212112111212222121112212112121112222112121112211111111111111111111", "positions_angstrom": [[0.681, 3.596, 12.043], [3.743, 7.962, 6.346], [7.996, 0.514, 14.616], [6.683, 7.696, 8.24], [9.334, 6.108, 11.973], [1.225, 7.818, 9.672], [6.197, 8.421, 11.41], [2.664, 5.581, 9.322], [7.82, 4.75, 7.398], [2.595, 2.684, 7.675], [5.491, 1.182, 6.512], [9.558, 6.512, 10.366], [3.188, 0.913, 13.021], [5.043, 8.419, 12.489], [6.035, 9.662, 10.359], [7.615, 5.301, 8.917], [2.109, 6.927, 8.655], [10.08, 1.79, 8.511], [6.23, 6.984, 10.595], [6.416, 6.373, 9.125], [4.412, 10.348, 8.474], [3.906, 3.559, 7.994], [4.159, 0.345, 6.938], [7.637, 8.615, 12.146], [9.756, 8.561, 15.78], [9.396, 4.462, 7.235], [3.905, 5.901, 12.959], [4.516, 1.306, 10.833], [6.806, 7.455, 6.629], [1.114, 6.364, 7.523], [6.284, 1.548, 9.008], [2.072, 2.208, 9.111], [2.573, 7.153, 5.493], [4.028, 4.717, 9.115], [5.128, 5.672, 8.462], [0.16, 3.224, 10.501], [10.102, 7.97, 9.738], [6.64, 1.864, 7.443], [7.368, 5.939, 6.373], [2.162, 4.193, 11.933], [8.849, 9.666, 11.908], [7.807, 5.726, 12.406], [7.439, 1.198, 13.281], [9.496, 8.738, 6.701], [3.752, 9.564, 6.045], [1.523, 3.654, 7.002], [4.499, 1.594, 12.446], [0.648, 1.832, 9.771], [4.438, 4.389, 10.636], [0.493, 5.216, 5.306], [9.779, 6.314, 17.232], [6.892, 3.44, 7.166], [0.595, 2.361, 13.045], [9.544, 8.254, 8.262], [1.056, 6.641, 5.931], [10.077, 4.727, 12.332], [9.512, 9.224, 10.504], [0.856, 0.693, 10.85], [3.296, 7.754, 7.91], [2.926, 1.389, 6.784], [8.011, 1.134, 7.045], [8.21, 0.66, 11.942], [3.739, 4.547, 12.137], [10.473, 7.84, 5.748], [5.292, 7.533, 6.013], [9.605, 1.288, 7.017], [10.063, 10.273, 6.636], [5.304, 0.445, 9.719], [0.107, 3.94, 6.298], [7.954, 8.522, 6.158], [10.096, 2.412, 5.909], [8.823, 7.525, 16.64], [1.007, 2.082, 19.902], [6.121, 4.816, 14.907], [2.093, 4.056, 21.825], [8.813, 0.555, 23.207], [8.919, 4.366, 17.079], [4.812, 7.561, 21.632], [3.566, 0.558, 23.216], [6.227, 2.307, 22.106], [5.979, 5.744, 20.029], [1.284, 0.493, 12.89], [1.309, 9.666, 16.65], [10.064, 4.06, 21.621], [0.409, 9.287, 19.84], [10.063, 0.558, 21.625], [4.862, 2.311, 23.583], [5.708, 7.4, 17.822], [4.812, 0.561, 21.629], [0.98, 5.808, 22.107], [8.373, 0.907, 18.887], [0.981, 10.362, 14.816], [2.17, 8.673, 12.974], [10.061, 7.559, 21.622], [2.092, 7.559, 21.827], [6.488, 9.212, 20.002], [10.11, 2.31, 23.581], [7.67, 9.308, 23.631], [7.67, 5.803, 23.636], [3.791, 7.902, 13.907], [6.227, 9.308, 22.109], [4.685, 0.771, 18.434], [1.809, 4.838, 17.366], [2.42, 2.308, 23.642], [8.478, 0.64, 16.562], [10.326, 7.351, 19.272], [2.238, 8.272, 15.46], [2.421, 9.308, 23.641], [2.847, 0.188, 17.052], [3.565, 7.558, 23.218], [7.342, 0.557, 21.815], [4.812, 4.065, 21.631], [2.092, 0.558, 21.828], [1.368, 7.744, 17.726], [0.98, 2.307, 22.11], [4.804, 1.765, 15.591], [7.0, 7.366, 19.366], [6.238, 2.466, 19.941], [10.112, 9.304, 23.581], [8.816, 7.554, 23.208], [1.378, 4.058, 19.155], [7.669, 2.305, 23.63], [10.205, 0.63, 19.476], [6.416, 0.544, 19.236], [0.979, 9.307, 22.11], [0.546, 8.23, 14.096], [7.342, 4.058, 21.816], [7.205, 5.018, 17.681], [8.687, 6.341, 19.763], [10.064, 9.727, 12.953], [7.339, 7.555, 21.823], [3.565, 4.057, 23.218], [10.111, 5.805, 23.578], [8.815, 4.055, 23.206], [3.257, 3.351, 19.345], [1.026, 5.859, 19.953], [4.862, 5.808, 23.593], [8.386, 2.518, 16.52], [2.419, 5.808, 23.638], [5.086, 4.02, 19.426], [8.53, 8.301, 18.083], [9.94, 3.782, 18.635], [4.864, 9.31, 23.587], [6.225, 5.805, 22.114], [9.935, 7.254, 12.825], [5.771, 5.98, 16.626], [4.727, 0.228, 16.462], [7.667, 4.561, 13.912], [10.387, 0.379, 17.447], [2.055, 6.442, 16.387], [9.728, 4.671, 9.516], [4.709, 3.43, 14.865], [4.777, 4.692, 17.548], [3.946, 6.449, 15.743], [4.444, 3.213, 12.861], [8.834, 4.469, 20.181], [6.646, 0.046, 17.158], [1.032, 6.23, 14.898], [4.64, 9.289, 15.211], [5.859, 0.978, 13.049], [7.647, 2.822, 13.286], [7.506, 6.96, 15.89], [3.092, 1.424, 19.061], [9.068, 4.693, 15.026]]}, "run_times": ["melt and quench of 2 cells with the learned potential PET-MAD, 64 runs (164 atoms): 1,994 to 6,087 s each on 4 vCPUs (AMD EPYC, Intel Xeon).", "r²SCAN relaxation, 128 runs (164 atoms): 133 to 857 s each on 16 vCPUs (AMD EPYC, Intel Xeon).", "HSE06 single point, 4 runs (164 atoms): 592 to 781 s each on 16 vCPUs (AMD EPYC, Intel Xeon)."]}